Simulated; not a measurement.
{"formula": "Ca2TiGeO6", "space_group": "P4/mmm", "property": "band gap under pressure", "method": {"name": "r²SCAN, from cells of slightly less and more volume with the shape and atoms relaxed, at 0 K", "program": "dft", "known_error": "In our tests of r²SCAN on nine mostly stiff crystals without moments, the gap's dE/d ln V was on average 1.0 eV from the measured one and its dE/dP 7 meV per GPa, though a soft crystal's error per GPa can be many times that."}, "notes": ["The remaining notes are on the crystal's structure and ground state.", "In a wide-gap oxide of Ti, V, Nb, Ta, Mo or W, the gap in r²SCAN is typically 0 to 15% below the measured edge of absorption, by our tests."], "structure": {"cell": {"a": 5.345, "c": 3.818}, "sites": [["Ca", "2e", 0, 0.5, 0.5], ["Ti", "1a", 0, 0, 0], ["Ge", "1c", 0.5, 0.5, 0], ["O", "1b", 0, 0, 0.5], ["O", "1d", 0.5, 0.5, 0.5], ["O", "4j", 0.2547, 0.2547, 0]], "relaxed_in": "r²SCAN", "starting_structure": "a calculated one from the Alexandria database"}, "values": {"gap_slope_with_pressure_meV_per_GPa": 17.3, "gap_slope_with_log_volume_eV": -3.47, "least_direct_gap_slope_with_log_volume_eV": -3.61, "hydrostatic_bulk_modulus_GPa": 201}, "ground_state": {"method": "r²SCAN", "program": "dft", "energy_above_hull_meV_per_atom": 67, "band_gap_eV": 3.03, "magnetic_order": "none"}, "notes_on_the_results": {"notes": ["With 2% less and more volume (steps of 0.02 in ln V), and the shape and atoms relaxed, the pressure changes by +4.19 and −3.84 GPa, which is a bulk modulus of 201 GPa. Each 1% of volume changes a by 0.32% and c by 0.35%.", "The r²SCAN gap changes by +69 meV when squeezed and by −69 meV when stretched, so dE/d ln V is −3.47 eV and dE/dP is 17.3 meV per GPa.", "The least direct gap changes by +72 meV when squeezed and by −72 meV when stretched, so its dE/d ln V is −3.61 eV and its dE/dP is 18.0 meV per GPa."]}, "run_times": {"this_property": ["r²SCAN relaxation in a fixed cell, 5 runs (10 atoms, 350 k-points): from 11 s (1 step) to 18 s (2 steps) on 4 vCPUs (Intel Xeon), summing to 78 s.", "r²SCAN single point with band energies, 3 runs (10 atoms, bands at 39 k-points): from 11 s (90 k-points) to 13 s (72 k-points) on 4 vCPUs (Intel Xeon), summing to 35 s.", "Together these used 7.5 vCPU-minutes."]}}